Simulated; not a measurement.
{"formula": "CaIr4In2Ge4", "space_group": "I-42m", "property": "band gap under pressure", "method": {"name": "r²SCAN, from cells of slightly less and more volume with the shape and atoms relaxed, at 0 K", "program": "dft", "known_error": "In our tests of r²SCAN on nine mostly stiff crystals without moments, the gap's dE/d ln V was on average 1.0 eV from the measured one and its dE/dP 7 meV per GPa, though a soft crystal's error per GPa can be many times that."}, "notes": ["The remaining notes are on the crystal's structure and ground state.", "In an intermetallic compound, boride, carbide or silicide of a transition metal, the gap in r²SCAN can be too wide as well as too narrow.", "With spin–orbit coupling a gap in r²SCAN is usually too narrow, so it needn't be nearer the real one than the gap without."], "caution": "Some of these results are doubtful; see the notes after them.", "structure": {"cell": {"a": 6.902, "c": 8.755}, "sites": [["Ca", "2a", 0, 0, 0], ["Ir", "8i", 0.1598, 0.1598, 0.3989], ["In", "4c", 0, 0.5, 0], ["Ge", "8i", 0.1807, 0.1807, 0.6959]], "relaxed_in": "r²SCAN", "starting_structure": "a guess, made by putting other elements into another crystal's structure, and relaxing or resizing it with learned potentials"}, "values": {"gap_slope_with_pressure_meV_per_GPa": 3.2, "gap_slope_with_log_volume_eV": -0.48, "least_direct_gap_slope_with_log_volume_eV": -0.69, "hydrostatic_bulk_modulus_GPa": 148}, "ground_state": {"method": "r²SCAN", "program": "dft", "energy_above_hull_meV_per_atom": 0, "band_gap_eV": 0.15, "band_gap_with_spin_orbit_eV": 0.0, "magnetic_order": "none"}, "notes_on_the_results": {"notes": ["With 1% less and more volume (steps of 0.01 in ln V), and the shape and atoms relaxed, the pressure changes by +1.52 and −1.45 GPa, which is a bulk modulus of 148 GPa. Each 1% of volume changes a by 0.36% and c by 0.28%.", "The r²SCAN gap changes by +4 meV when squeezed and by −5 meV when stretched, so dE/d ln V is −0.48 eV and dE/dP is 3.2 meV per GPa.", "The least direct gap changes by +6 meV when squeezed and by −7 meV when stretched, so its dE/d ln V is −0.69 eV and its dE/dP is 4.6 meV per GPa.", "A slope of under 1 eV in the volume is within the method's error, so even its sign is unsure.", "Spin–orbit coupling closes the gap in r²SCAN, so these values, which leave it out, may be far off."]}, "run_times": {"this_property": ["r²SCAN relaxation in a fixed cell, 5 runs (11 atoms, 192 k-points): from 12 s (3 steps) to 23 s (4 steps) on 16 vCPUs (Intel Xeon), summing to 88 s.", "r²SCAN single point with band energies, 3 runs (11 atoms, 5×5×5 k-mesh, bands at 60 k-points): 35 s each on 4 vCPUs (Intel Xeon), summing to 1.8 min.", "Together these used 30 vCPU-minutes."]}}